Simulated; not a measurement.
{"formula": "La2Ga4O9", "space_group": "Pbam", "property": "elastic stiffness", "method": {"name": "r²SCAN, from the stresses under strains of about 1% with the atoms relaxed, at 0 K", "program": "dft", "known_error": "In our tests of r²SCAN on semiconductors and insulators without moments, the bulk modulus was typically 6% from the measured one (167 crystals), and the shear modulus 4%, mostly too high (57)."}, "notes": ["The constants are the independent ones, in Voigt's notation, with x along a and y in the plane of a and b.", "The first three moduli are a polycrystal's, as Hill's means of Reuss's and Voigt's bounds, and they give the sound speeds and the Debye temperature. The hydrostatic bulk modulus is a single crystal's, in the limit of zero pressure. The minimum conductivity is Cahill's estimate of what vibrations alone would carry in the same solid fully disordered, at high temperature, and isn't the crystal's.", "An elastically stable crystal can still have unstable vibrations.", "The remaining notes are on the crystal's structure and ground state.", "The gap in r²SCAN is typically 20 to 30% too narrow, by our tests."], "values": {"bulk_modulus_GPa": 119, "shear_modulus_GPa": 54.0, "young_modulus_GPa": 141, "poisson_ratio": 0.3, "elastically_stable": true, "elastic_constants_GPa": {"C11": 191, "C12": 87.3, "C13": 74.4, "C22": 174, "C23": 77.3, "C33": 230, "C44": 39.0, "C55": 44.4, "C66": 78.0}, "density_g_per_cm3": 5.88, "hydrostatic_bulk_modulus_GPa": 118, "bulk_modulus_bounds_GPa": [118, 119], "shear_modulus_bounds_GPa": [51.9, 56.0], "universal_anisotropy_index": 0.4, "bulk_over_shear_modulus": 2.2, "young_moduli_along_x_y_z_GPa": [140, 125, 187], "linear_compressibilities_along_x_y_z_per_TPa": [2.84, 3.28, 2.32], "longitudinal_sound_speed_km_per_s": 5.7, "transverse_sound_speed_km_per_s": 3.03, "mean_sound_speed_km_per_s": 3.38, "debye_temperature_K": 427, "minimum_lattice_thermal_conductivity_W_per_m_K": 1.2}, "structure": {"cell": {"a": 7.746, "b": 8.692, "c": 5.875}, "sites": [["La", "4g", 0.152, 0.318, 0], ["Ga", "4e", 0, 0, 0.256], ["Ga", "4h", 0.1404, 0.6656, 0.5], ["O", "2d", 0, 0.5, 0.5], ["O", "4g", 0.1615, 0.0493, 0], ["O", "4h", 0.1449, 0.0744, 0.5], ["O", "8i", 0.1021, 0.7796, 0.24]], "relaxed_in": "r²SCAN", "starting_structure": "a calculated one from the Alexandria database"}, "ground_state": {"method": "r²SCAN", "program": "dft", "energy_above_hull_meV_per_atom": 93, "magnetic_order": "none"}, "run_times": {"this_property": ["r²SCAN relaxation in a fixed cell for the elastic constants, 7 runs (30 atoms, 48 k-points): from 15 s (3 steps) to 31 s (6 steps) on 16 vCPUs (AMD EPYC), summing to 3.0 min."]}}